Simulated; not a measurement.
{"step": "C2H6* → 2 CH3*", "face": "tetragonal MoSi₂(110)", "about": "Part of a network of reactions for the thermal atomic layer deposition of MoSi2 on itself. The slab was cut from the crystal at rev-vdW-DF2's lattice (a = 3.215, c = 7.867 Å), and is 6.8 Å thick, with its lowest 50% of atoms held and Mo and Si outermost. In rev-vdW-DF2 its surface energy is 8% above that of the lowest face that was tried, (112), at chemical potentials midway between those of the film's equilibria with its two neighbouring solids. In rev-vdW-DF2's tests of this slab with Cl, CO and an adatom, a finer k-mesh than the energies' moved an energy of adsorption by up to 0.005 eV (0.2%), a wider cell (where the site was the same) by 0.007 eV (0.3%), and more held layers by 0.04 eV (2.1%), where the percentages are of those energies' mean size. The film is taken to be this form of the crystal, though it may grow in another, or be amorphous.", "method": "Plane-wave PAW DFT in our DFT code. rev-vdW-DF2 made the structures and vibrations, from starts that learned potentials proposed, and r²SCAN+rVV10, optB88-vdW and RPBE are single points on those structures. optB88-vdW is close kin to rev-vdW-DF2, so their agreement shows little, and RPBE has no dispersion, so it binds large fragments too weakly. A star marks what is adsorbed. Each fragment is alone in its cell on a clean face, where a film that grows is crowded and rough. Energies are electronic, with no zero-point energy unless they say so. The slab is Mo28Si56, with its lowest 42 atoms held, in a cell of 1.25 nm² by 25 Å, with a dipole correction. Its k-mesh is 2×2 shifted for structures and 3×3 for energies, which are extrapolated from a Gaussian smearing of 0.2 eV. Each energy had a search for lower electronic states. rev-vdW-DF2's also tested for a magnet, and the other methods have spin only where it found one. Wavenumbers are with the slab held still, so by the reduced mass the stretch of a bond to one of its atoms is too low, by up to about half where that atom is much the lighter. Reactants and products are each at their lowest found, and apart, from runs that aren't among those timed here. Free molecules and solids were relaxed in rev-vdW-DF2 too, in cells and meshes of their own, and each method has one cutoff for them and the slab. Atoms count as bonded within 1.22 times the sum of their covalent radii plus 0.1 Å, and hollows of different stacking aren't told apart.", "search": "The learned potential PET-MAD began 18 scans and 40 guesses with the bonds half made, and refined the lowest, which it also tried at 24 other places. Another learned potential climbed from 32 copies of the lowest tops. DFT tried 3 of the lowest paths, and a lower one may exist. Moves between sites and conformers are taken to be faster than the step. One calculator jumped between all these structures, which is the likely cause of any warning on its trajectory's energy.", "known_errors": ["Against 15 barriers of small molecules on Ru, Rh, Ir and NiAl, derived from measurements (three are those of functionals that match molecular beams, one of them RPBE), the mean absolute error was 0.41 eV (46% of the mean size) in rev-vdW-DF2, 0.50 (55%) in r²SCAN+rVV10, 0.35 (39%) in optB88-vdW and 0.16 (18%) in RPBE. On average rev-vdW-DF2 put the 7 from the gas 0.56 eV (77%) too low, the 5 splittings on the surface 0.29 eV (31%) too low and the 3 recombinations 0.28 eV (22%) too high. In rev-vdW-DF2, 29 differences between them of over 0.2 eV (0.87 on average) were 58% off, and 86% had the right sign. So rev-vdW-DF2 missed our pass mark (0.2 eV and 25%, with differences under 50% off and 85% right in sign). RPBE met it. Trends between faces are barely tested. No measured case had a halogen, a precursor or a large ligand, or was on Mo or a silicide.", "A random 162 steps were searched again on PET-MAD alone, about three times as hard and from another seed. In rev-vdW-DF2 its top was over 0.1 eV lower (about 14% of a typical barrier) in 24, and that much higher in 11. Only 10 of the lower ones were converged saddles that lead to the products, and those were at most 0.5 eV lower.", "As a test of the program alone, VASP made r²SCAN+rVV10 single points on the same structures for 1099 steps of smaller fragments without spin. Its barriers differed from our DFT code's by a mean 0.004 eV (0.6% of their mean size), and by at most 0.03."], "outcome": "The top is a saddle that was converged on DFT's forces, with a negative curvature along its mode. DFT relaxations from its two sides gave the structures before and after it. Those could stop at 0.05 eV/Å, so either may be a shelf and no true minimum.", "top_above_the_reactants_eV": {"rev-vdW-DF2": 2.59, "r²SCAN+rVV10": 2.8, "optB88-vdW": 2.64, "RPBE": 2.87, "range": "0.28 eV, 10% of their mean size (0.21 eV without RPBE)"}, "top_above_the_free_molecule_eV": {"rev-vdW-DF2": 2.23, "r²SCAN+rVV10": 2.4, "optB88-vdW": 2.24, "RPBE": 3.01, "range": "0.78 eV, 32% of their mean size (0.17 eV without RPBE)", "signs": "agree"}, "reaction_energy_eV": {"rev-vdW-DF2": 0.46, "r²SCAN+rVV10": 0.49, "optB88-vdW": 0.5, "RPBE": 0.82, "range": "0.36 eV, 63% of their mean size (0.04 eV without RPBE)", "signs": "agree"}, "rates": {"about": "By transition-state theory, at kT/h over the highest in free energy of the top and the two sides, with no tunnelling, diffusion or count of equivalent paths. Where two fragments meet, a constant is per site, and is to be multiplied by both coverages. The adsorbate's atoms vibrate harmonically on a rigid slab, with imaginary modes and those under 50 cm⁻¹ raised to that, which understates the entropy of what is loosely bound.", "°C": [200, 300, 400], "forward": {"rev-vdW-DF2_zero_point_change_to_the_top_eV": -0.1, "rev-vdW-DF2_prefactor_over_the_top_at_300_°C_per_s": "5.0e+11", "log10_rate_constant_per_s": {"rev-vdW-DF2": [-14.9, -10.2, -6.9], "r²SCAN+rVV10": [-17.1, -12.0, -8.4], "optB88-vdW": [-15.4, -10.6, -7.2], "RPBE": [-17.8, -12.6, -8.9], "range": [2.9, 2.4, 2.0], "range_without_RPBE": [2.2, 1.8, 1.5]}}, "backward": {"rev-vdW-DF2_zero_point_change_to_the_top_eV": 0.01, "rev-vdW-DF2_prefactor_over_the_top_at_300_°C_per_s": "3.5e+13", "log10_rate_constant_per_s": {"rev-vdW-DF2": [-9.4, -5.3, -2.5], "r²SCAN+rVV10": [-11.3, -6.9, -3.8], "optB88-vdW": [-9.5, -5.4, -2.5], "RPBE": [-8.5, -4.6, -1.8], "range": [2.8, 2.3, 2.0], "range_without_RPBE": [1.9, 1.6, 1.3]}}, "from_the_gas": {"about": "Of an ideal gas that is trapped at every collision, and then either leaves or takes this step, on 15 sites a nm².", "collisions_per_site_and_s_at_10_Pa": [15000.0, 13000.0, 12000.0], "log10_chance_per_collision": {"rev-vdW-DF2": [-26.0, -21.9, -18.9], "r²SCAN+rVV10": [-27.8, -23.3, -20.2], "optB88-vdW": [-26.2, -22.0, -19.0], "RPBE": [-34.3, -28.7, -24.7], "range": [8.3, 6.8, 5.8], "range_without_RPBE": [1.8, 1.4, 1.3]}}}, "in_rev-vdW-DF2": {"apart": {"C2H6*": "H to 1 Mo", "CH3*": "C to 1 Mo and 1 Si; H to 1 Mo"}, "along_the_path": {"before": {"eV_against_the_top_on_the_structures_mesh": -2.61, "parting_C1–C5_Å": 1.52, "bonded": "H to 1 Mo"}, "top": {"eV_against_the_top_on_the_structures_mesh": 0.0, "parting_C1–C5_Å": 2.03, "bonded": "C to 1 Mo (×2)"}, "after": {"eV_against_the_top_on_the_structures_mesh": -1.27, "parting_C1–C5_Å": 2.79, "bonded": "C to 1 Mo and 1 Si (×2)"}}, "at_the_top": {"bonds_to_the_slab_Å": {"C1–Mo(s)": [2.57], "C5–Mo(s)": [2.56]}, "own_bonds_Å": {"C1–H2": 1.11, "C1–H3": 1.1, "C1–H4": 1.09, "C5–H6": 1.1, "C5–H7": 1.11, "C5–H8": 1.09}, "bader_charge_e": -0.29, "bader_charges_e": {"C1": -0.16, "H2": -0.02, "H3": 0.03, "H4": 0.02, "C5": -0.17, "H6": 0.03, "H7": -0.03, "H8": 0.02}, "work_function_eV": {"clean": 4.45, "with_it": 4.2}, "d_band_centre_of_the_bonded_atoms_when_clean_eV": -0.11, "largest_move_of_a_slab_atom_Å": 0.17, "wavenumbers_cm-1": "647i 106 132 136 213 241 295 326 715 724 841 841 1177 1199 1360 1363 1408 1426 2760 2781 2980 2997 3070 3079", "structure_Å": "C1 0.00 0.00 2.43; H2 0.89 -0.44 1.94; H3 -0.20 -0.67 3.27; H4 0.26 1.01 2.76; C5 -2.03 0.17 2.42; H6 -1.83 0.87 3.24; H7 -2.93 0.58 1.93; H8 -2.27 -0.83 2.79; Mo(s) -1.01 0.08 0.07"}}, "notes": ["In RPBE the reactant lies above the free molecule at this structure, so that method's rates here mean little.", "No barrier was sought between the gas and its adsorbed state."], "run_times": ["a search for a fragment's poses with the learned potential PET-MAD (92 atoms): 241 s on 16 vCPUs (Intel Xeon).", "a search for a step's saddles with the learned potential PET-MAD (92 atoms): 2,194 s on 16 vCPUs (AMD EPYC).", "rev-vdW-DF2 search for a saddle and its ends in our DFT code, with the learned potential PET-MAD choosing the steps, 2 runs (92 atoms): 774 to 1,787 s each on 16 vCPUs (Intel Xeon).", "rev-vdW-DF2 relaxation of a slab in our DFT code (84 atoms): 23 s on 16 vCPUs (AMD EPYC).", "rev-vdW-DF2 single point on a slab in our DFT code, with a search for lower electronic states, 3 runs (84 to 92 atoms): 23 to 346 s each on 16 vCPUs (AMD EPYC).", "r²SCAN+rVV10 single point on a slab in our DFT code, with a search for lower electronic states, 2 runs (84 to 92 atoms): 89 to 271 s each on 16 vCPUs (AMD EPYC, Intel Xeon).", "optB88-vdW single point on a slab in our DFT code, with a search for lower electronic states, 2 runs (84 to 92 atoms): 34 to 66 s each on 16 vCPUs (AMD EPYC).", "RPBE single point on a slab in our DFT code, with a search for lower electronic states, 2 runs (84 to 92 atoms): 37 to 119 s each on 16 vCPUs (AMD EPYC, Intel Xeon).", "searches for saddles and their ends with a learned potential, and not DFT (92 atoms): 21 s on one shared H100.", "rev-vdW-DF2 force constants of an adsorbate by finite differences in our DFT code, 2 runs (92 atoms): 379 to 389 s each on 16 vCPUs (AMD EPYC, Intel Xeon)."]}